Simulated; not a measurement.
{"formula": "Na2CuAs", "space_group": "Cmcm", "property": "electric field gradients and quadrupole couplings", "method": {"name": "r²SCAN", "program": "dft", "known_error": "In our tests on 74 crystals, 83 quadrupole couplings of various elements lay typically 10% from the measured ones, and within 25% four times in five, though small ones can be far off."}, "notes": ["The gradients are for atoms at rest. Vzz is the tensor's principal value of largest size. A coupling is the size of eQVzz/h, for the isotope's tabulated quadrupole moment Q (Stone, IAEA, INDC(NDS)-0833, 2021)."], "structure": {"cell": {"a": 8.806, "b": 7.154, "c": 5.255}, "sites": [["Na", "8g", 0.1741, 0.3545, 0.25], ["Cu", "4a", 0, 0, 0], ["As", "4c", 0, 0.7324, 0.25]], "relaxed_in": "r²SCAN", "starting_structure": "a calculated one from the Materials Project"}, "values": {"sites": {"Na": {"Vzz_1e21_V_per_m2": -0.5, "asymmetry": 0.42, "isotope": "23Na", "quadrupole_coupling_size_MHz": 1.25, "highest_NQR_line_MHz": 0.645}, "Cu": {"Vzz_1e21_V_per_m2": -8.48, "asymmetry": 0.26, "Vzz_axis": "towards a neighbouring As", "isotope": "63Cu", "quadrupole_coupling_size_MHz": 45.1, "highest_NQR_line_MHz": 22.8}, "As": {"Vzz_1e21_V_per_m2": 0.138, "asymmetry": 0.18, "isotope": "75As", "quadrupole_coupling_size_MHz": 1.04, "highest_NQR_line_MHz": 0.52}}}, "ground_state": {"method": "r²SCAN", "program": "dft", "energy_above_hull_meV_per_atom": 0, "magnetic_order": "none"}, "notes_on_the_results": {"notes": ["By Löwdin's projections, Cu's d orbitals hold 9.80 electrons, and dxy + dx²−y² − (dxz + dyz)/2 − dz² is +0.13, with z along the axis of Vzz. These counts move charge from anions to cations, so they compare only between sites with like neighbours, and to about 0.03 electron. A positive imbalance makes Vzz more positive, but uneven p orbitals, which aren't counted, often outweigh it.", "The remaining notes are on the crystal's structure and ground state.", "At its size, the gap in r²SCAN is typically 20 to 40% too narrow, by our tests, and can be under half the real one."]}, "run_times": {"this_property": ["r²SCAN single point with electric field gradients (8 atoms, 240 k-points): 10 s on 4 vCPUs (AMD EPYC).", "r²SCAN single point (8 atoms, 240 k-points): 10 s on 4 vCPUs (AMD EPYC).", "Together these used 80 vCPU-seconds."]}}